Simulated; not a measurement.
{"film": "amorphous In–Ga oxide (In:Ga = 1:1)", "defect": "one added O", "series": "Added O atoms in amorphous In–Ga oxide (In:Ga = 1:1), from site to site", "method": "Plane-wave PAW DFT in our DFT code, at the one k-point (¼, ¼, ¼) and at the film's own fixed lattice. r²SCAN found the structures, with the middle of a smooth cutoff at 330 eV in the searches and then at 540 eV. HSE06, DD-PBE0 and HISS are single points at those structures, at 510 eV. DD-PBE0 has 1/ε∞ = 0.275 of exact exchange, by the film's calculated ε∞, and HISS is a double range-separated hybrid. An even number of electrons was relaxed without spin, and then tested for a lower magnetic state in r²SCAN, but in the hybrids only at a peroxide's saddles with a narrow gap. \"HSE06, relaxed\" is no single point, but has each structure converged again in HSE06. At each charge DFT relaxed starting structures about the site. Where a first round of those gave a form of the wanted sort, with an even number of electrons, a learned potential proposed more. The lowest form of that sort was taken, which needn't be the lowest in the cell. Where hops were searched, it then settled, step by step, into any lower minimum that it reaches with its charge kept, either over less than 0.2 eV or, if that minimum is no hop away, by a way no higher than its lowest hop. The film wasn't annealed about it. At −2 the added O is an oxide ion like the rest, and is taken to be the one that is left over when all O are matched to the perfect film's sites by the least movement. At 0 two O are bonded, as a peroxide. The first starts lay within about 3.5 Å of the chosen O, and were followed wherever they relaxed to. The charge −1, which has one hole within 4.2 Å of the added O, was searched from their forms. A single hole counts as trapped if two atoms have at least 0.45 of its spin in r²SCAN, by Hirshfeld's moments. r²SCAN tends to spread a hole, and to distort the film too little about it. It may find none where a hybrid would, and the hybrids' single points may bind one too weakly. That, or a missed form, would make the correlation energy U too low. So a hole was also relaxed in HSE06 directly, with the metals pushed back from one O near the defect, and the spin set there. It began from r²SCAN's lowest minimum, or from the form with no hole, and r²SCAN's starts may include its result. In \"HSE06, relaxed\", levels and comparisons between sites take the lower of the two forms, unless that hole went over 4.2 Å away. Where it's over 0.1 eV the lower, those comparisons leave out the other methods' values that involve this charge, as a film's means always do. They leave out those values in every method where HSE06's hole didn't stay at the defect, and r²SCAN's lies over 0.2 eV above one that spread or went elsewhere. A formation energy has the Fermi level at the same method's conduction edge, counts O from ½O₂ at rest, and has Kumagai and Oba's correction for a charge's images. A level (q/q′) is the Fermi level at which those charges' lowest forms tie. Unless they say otherwise, levels are counted from the same method's conduction edge in the perfect cell, with its atoms at rest, so a positive one is in the band. The valence edge is that cell's highest filled level, and a level under it means that the holes would rather be in the band. Two charges' forms may lie at different places, and what is calculated from both then includes the energy of that move. The edges are from a 2×2×2 mesh through Γ. Electrons that spread over more than a quarter of the atoms are the band's, and give no value. Atoms' charges and spins, lengths and harmonic wavenumbers are r²SCAN's, the last with all but the defect's own atoms held. A free energy adds the ideal gases, those atoms' modes and an O₂'s spin states, less the chosen O's three modes for each O of the film that those atoms include or replace, and no other change in the film's vibrations or edges. To see whether the glass itself had relaxed, each of r²SCAN's forms was undone and relaxed, which can miss a gain. A form one hop away wasn't, and may include one. It's the end of a hop that was recorded, and others may end lower. In, Ga and Zn count as bonded to O, F or N within 2.65, 2.35 and 2.5 Å, and to Cl within 0.35 more. Two anions are bonded within 2.1 Å, or 2.3 with Cl. A metal's count of O leaves out an added O₂. Its bond to O is broken or made if it passes that length by 0.15 Å on both sides. Coordinates are in Å from the middle of the defect's anions, or from the O that has most of a lone hole, as are a form's distances to the chosen site and to other forms. The film's change leaves out any atom that is added or taken out, with its bonds.", "film's_making": "The film is modelled by 8 cubic, periodic and stoichiometric cells of 180 atoms, with no surface and no hydrogen of their own. A learned potential cooled each from a melt, at 10 K/ps from 1,900 to 700 K, at no pressure. r²SCAN relaxed the cells to zero pressure, though a cube keeps a shear stress of about 1 GPa, and aged them: it put a vacancy (neutral, and +2) or a proton at each O, or a hydride beside each metal atom, relaxed, undid that and relaxed again, and kept any form that was over 0.04 eV lower with no O–O or metal–metal bond. A wider search can still find lower ones. A sputtered or ALD film isn't made so, and its structure may differ.", "known_errors": "At 30 sites of ten such defects in three compositions, r²SCAN's search was repeated with up to twice the starts and other random shakes. Of their 55 forms, 51 kept their energy within 0.05 eV. The other four differed by 0.3 to 0.5 eV (20 to 35% of r²SCAN's mean gap), two each way, so a search can miss a lower form. In cells four times as large, relaxed again in r²SCAN at the lower cutoff and with no new search, 55 formation energies moved by 0.13 eV, and 39 levels by 0.12 (root mean squares; both about 9% of that gap). Those of charged added O, of two holes and of two trapped electrons moved by up to 0.5. At the same structures, 16 r²SCAN levels differed in VASP by 0.04 eV, and 47 formation energies by 0.08 (root mean squares; 3 and 6% of that gap). From each method's conduction edge, 27 two-electron levels of added O, and of N, F or Cl in an O's place, lay on average 0.60 eV higher in r²SCAN than in the RPA with G₀W₀'s edge, and 0.42 higher in HSE06 (20 and 14% of G₀W₀'s gap). DD-PBE0's and HISS's differed from the RPA's by 2 and 4% of it (root mean squares).", "lab_check": "No energy or level of this defect in an amorphous film was compared with a measurement, so those and their trends with composition are unchecked. We found no sound measured energy of a peroxide of In, Ga or Zn. In crystals, the enthalpies of making Li₂O₂, SrO₂ and BaO₂ from their metals' oxides and O₂ were compared with measured ones, at 298 K and with r²SCAN's harmonic modes. HSE06's were too high by 0.29 eV for each added O (a root mean square; 49% of their size), which misses our bar of 0.2 eV, DD-PBE0's by 49%, HISS's by 41% and r²SCAN's by 27%. HSE06's changes between metals were off by 17% of the measured changes, within our bar of 50%. HSE06's gap of amorphous InGaZnO₄ is 21% under measured ones, and DD-PBE0's and HISS's are 8 to 9% over.", "cell": {"atoms": "In36 Ga36 O108", "side_Å": 13.31, "film's_density_g/cm³": 6.02}, "site": "cell 4, site 131, an O that was chosen at random, apart from its cell's others", "cell's_gap_eV": {"r²SCAN": 1.42, "HSE06": 2.5, "DD-PBE0": 3.45, "HISS": 3.5, "HSE06, relaxed": 2.54}, "calculated_static_permittivity_in_the_correction": 12.9, "charges": [{"charge": "0", "starting_structures": "45", "it_is": "a peroxide ion", "bonds": ["O–O at 1.504 Å"], "its_anions": [{"atom": "O", "its_metals_(and_how_many_O_each_has)": "In at 2.19 Å (6 O), In at 2.24 Å (6 O), Ga at 2.33 Å (5 O)", "Bader_charge_e": -0.71}, {"atom": "O", "its_metals_(and_how_many_O_each_has)": "Ga at 1.87 Å (5 O), In at 2.36 Å (5 O)", "Bader_charge_e": -0.72}], "from_the_chosen_site_Å": 3.23, "film's_change": {"furthest_move": "O by 0.56 Å", "move_over_0.5_Å": "1 O"}, "atoms_within_3.5_Å_xyz": "O -0.73 0.11 0.16; O 0.73 -0.11 -0.16; Ga 0.21 -0.27 -1.95; In -0.53 1.84 1.47; O 0.36 -0.04 2.57; In -1.45 -1.14 1.88; In 1.75 -1.28 1.62; O 0.11 -2.50 1.21; O -1.45 0.28 -2.49; O 1.37 0.91 -2.76; O 1.13 2.92 0.77; O 0.74 -1.98 -2.48; O -2.12 0.84 2.43; O -3.36 -0.21 -0.41; O -1.87 2.93 0.22", "its_own_atoms'_wavenumbers_cm⁻¹": [859, 556, 412, 346, 248, 194], "formation_energy_eV": {"r²SCAN": 0.99, "HSE06": 1.21, "DD-PBE0": 1.22, "HISS": 1.24, "HSE06, relaxed": 1.18}, "to_add_for_a_free_energy_eV": {"against": "0.2 bar of O₂"}}, {"charge": "−1", "starting_structures": "8, of which 1 trapped their charge on other atoms", "its_anions": [{"atom": "O", "its_metals_(and_how_many_O_each_has)": "In at 2.34 Å (6 O), In at 2.44 Å (6 O)", "Bader_charge_e": -0.81, "spin": 0.83}], "atoms_with_at_least_0.1_of_the_hole's_spin": [{"atom": "O", "its_metals_(and_how_many_O_each_has)": "In at 2.34 Å (6 O), In at 2.44 Å (6 O)", "Bader_charge_e": -0.81, "spin": 0.83, "is_the_defect's_own_atom": true}, {"atom": "O", "its_metals_(and_how_many_O_each_has)": "Ga at 1.83 Å (4 O), Ga at 1.96 Å (5 O), In at 2.11 Å (5 O)", "Bader_charge_e": -1.27, "spin": 0.1, "from_the_first_Å": 2.5, "is_the_defect's_own_atom": false}], "from_the_chosen_site_Å": 2.89, "film's_change": {"furthest_move": "O by 0.77 Å", "move_over_0.5_Å": "1 O"}, "atoms_within_3.5_Å_xyz": "O 0.00 0.00 0.00; In -1.02 -2.02 -0.61; In -0.67 2.34 0.18; Ga 1.31 -1.41 1.56; O -0.14 -0.45 2.46; O 1.26 0.14 -2.38; O -2.55 -1.14 0.53; O 2.21 0.34 1.98; O 2.38 -1.84 0.06; O -1.68 1.93 -1.60; O 0.02 -2.78 1.16; Ga 0.72 1.14 2.73; O -2.50 1.59 1.12; Ga 2.06 1.67 -1.81; O 1.02 2.90 -0.93; In -2.23 -0.19 2.33; In 2.08 -1.71 -1.99; O 0.16 -2.57 -2.20; In -3.22 0.71 -0.86; O 0.37 2.75 2.01", "formation_energy_eV": {"r²SCAN": 0.32, "HSE06": 0.51, "DD-PBE0": 0.08, "HISS": -0.04, "HSE06, relaxed": 0.48}, "of_which_the_images'_correction_in_r²SCAN_eV": 0.12, "the_hole_as_it_relaxed_in_HSE06_directly,_with_that_method's_lengths_and_spins": {"its_anions": [{"atom": "O", "its_metals_(and_how_many_O_each_has)": "In at 2.35 Å (6 O), In at 2.48 Å (6 O)", "spin": 0.88}], "atoms_with_at_least_0.1_of_the_hole's_spin": [{"atom": "O", "its_metals_(and_how_many_O_each_has)": "In at 2.35 Å (6 O), In at 2.48 Å (6 O)", "spin": 0.88, "is_the_defect's_own_atom": true}], "from_the_chosen_site_Å": 2.87, "from_the_other_charges'_forms_Å": {"0": 3.7, "−2": 3.2}, "film's_change": {"furthest_move": "O by 0.79 Å", "move_over_0.5_Å": "1 O"}, "formation_energy_eV": {"HSE06, relaxed": 0.48}}}, {"charge": "−2", "starting_structures": "48", "it_is": "an oxide ion", "its_anions": [{"atom": "O", "its_metals_(and_how_many_O_each_has)": "Ga at 1.97 Å (5 O), Ga at 2.04 Å (5 O), In at 2.19 Å (6 O), In at 2.25 Å (6 O)", "Bader_charge_e": -1.33}], "from_the_chosen_site_Å": 5.57, "film's_change": {"furthest_move": "O by 1.05 Å", "move_over_0.5_Å": "1 O", "bonds_broken": "1 Ga–O", "bonds_made": "1 In–O"}, "atoms_within_3.5_Å_xyz": "O 0.00 0.00 0.00; Ga 1.30 -0.65 -1.33; Ga 0.59 1.90 -0.46; In -0.25 0.56 2.10; In -1.97 0.63 -0.89; O -1.51 1.82 0.84; O -0.25 1.34 -2.11; O 2.21 1.09 -1.01; O -0.04 -1.94 -1.86; O 2.41 -1.27 0.02; O 1.28 2.00 1.37; O -0.90 -1.42 2.33; In 2.94 0.54 1.15; O 1.65 -0.40 2.72; O -3.26 -0.57 0.52; Ga -0.33 -3.32 -0.70; Ga -2.43 -1.95 1.50", "its_own_atoms'_wavenumbers_cm⁻¹": [561, 450, 384], "highest_filled_Kohn–Sham_level,_where_it's_over_the_valence_edge_and_lies_at_the_defect,_from_the_conduction_edge_eV": {"r²SCAN": -0.98, "HSE06": -1.96, "DD-PBE0": -2.89, "HISS": -2.85, "HSE06, relaxed": -2.03}, "formation_energy_eV": {"r²SCAN": -0.31, "HSE06": -0.4, "DD-PBE0": -1.21, "HISS": -1.23, "HSE06, relaxed": -0.48}, "of_which_the_images'_correction_in_r²SCAN_eV": 0.46, "to_add_for_a_free_energy_eV": {"against": "0.2 bar of O₂", "100 °C": 0.4, "250 °C": 0.55}}], "between_the_charges'_forms_in_r²SCAN_Å": {"0 and −1": 3.7, "0 and −2": 6.0, "−1 and −2": 3.1}, "levels_from_the_conduction_edge_eV": {"(0/−2)": {"r²SCAN": -0.65, "HSE06": -0.81, "DD-PBE0": -1.21, "HISS": -1.23, "HSE06, relaxed": -0.83}, "(0/−1)": {"r²SCAN": -0.66, "HSE06": -0.71, "DD-PBE0": -1.14, "HISS": -1.28, "HSE06, relaxed": -0.7}, "(−1/−2)": {"r²SCAN": -0.63, "HSE06": -0.91, "DD-PBE0": -1.29, "HISS": -1.19, "HSE06, relaxed": -0.96}}, "those_levels_over_the_valence_edge_eV": {"(0/−2)": {"r²SCAN": 0.77, "HSE06": 1.69, "DD-PBE0": 2.24, "HISS": 2.27, "HSE06, relaxed": 1.71}, "(0/−1)": {"r²SCAN": 0.76, "HSE06": 1.8, "DD-PBE0": 2.31, "HISS": 2.23, "HSE06, relaxed": 1.84}, "(−1/−2)": {"r²SCAN": 0.79, "HSE06": 1.59, "DD-PBE0": 2.16, "HISS": 2.31, "HSE06, relaxed": 1.59}}, "correlation_energy_U,_the_second_electron's_level_less_the_first's_eV": {"r²SCAN": 0.04, "HSE06": -0.21, "DD-PBE0": -0.15, "HISS": 0.08, "HSE06, relaxed": -0.26}, "stablest_of_these_charges_at_the_conduction_edge,_before_any_hop": {"r²SCAN": "−2", "HSE06": "−2", "DD-PBE0": "−2", "HISS": "−2", "HSE06, relaxed": "−2"}, "those_methods_agree_on_it": true, "repeats": [{"method": "r²SCAN in VASP 6.6.1, with its usual PAW potentials (In_d, Ga_d, Zn and O), at 600 eV and at the same k-point and structures. Where a filled level lies within 0.5 eV of the conduction edge, the lower of a singlet and a triplet is taken. A charged cell's PBEsol start warns of BRMIX, as it begins from neutral atoms. The gases, the alignment, the gap and the edge are VASP's own, the last two from a run at Γ alone.", "cell's_gap_eV": 1.39, "formation_energy_by_charge_eV": {"0": 0.91, "−2": -0.4}, "level_(0/−2)_from_the_conduction_edge_eV": -0.65}], "note_on_the_runs": "A run of rough relaxations has up to four, with the time of all and the steps of the longest.", "run_times": ["rough r²SCAN relaxations of a search, in our DFT code, 37 runs (180 to 181 atoms): 228 to 3,648 s each on 4 vCPUs (AMD EPYC, Intel Xeon).", "relaxations with a learned potential, and not DFT, 2 runs (181 atoms): 7 s each on one shared H100.", "r²SCAN relaxation and single point, in our DFT code, 3 runs (181 atoms): 357 to 833 s each on 8 vCPUs (AMD EPYC 9755).", "single points in HSE06, DD-PBE0, HISS, with the search for lower states, in our DFT code, 3 runs (181 atoms): 50 to 102 s each on one H100.", "HSE06 relaxation and single point, in our DFT code, 4 runs (181 atoms): 22 to 66 s each on one H100.", "r²SCAN force constants by finite differences, in our DFT code, 3 runs (180 to 181 atoms): 295 to 689 s each on 8 vCPUs (AMD EPYC, AMD EPYC 9755).", "the molecule O₂ in each method, in our DFT code (2 atoms): 256 s on 8 vCPUs (AMD EPYC).", "rough r²SCAN relaxations of a search, in our DFT code (180 atoms): 12 s on one H200.", "r²SCAN relaxation and single point, in our DFT code (180 atoms): 20 s on one H200.", "single points in HSE06, DD-PBE0, HISS, with the search for lower states, in our DFT code (180 atoms): 39 s on one H200.", "HSE06 relaxation and single point, in our DFT code (180 atoms): 21 s on one H200.", "single points in r²SCAN, HSE06, DD-PBE0, HISS, with the search for lower states, in our DFT code (180 atoms): 140 s on one H200.", "single points in HSE06, with the search for lower states, in our DFT code (180 atoms): 45 s on one H200."]}